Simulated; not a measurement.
{"material": "amorphous SiO₂/largely crystalline HfO₂ with an oxide layer of 50% Ho and 50% Lu", "family": "dipole layers between amorphous silica and largely crystalline hafnia", "design": {"dopant": "Lu", "codopant": "Ho", "share": 50}, "added_cations_1e14_per_cm2": {"Ho": 3.63, "Lu": 3.63}, "method": "Learned potentials made this structure. NEP89 quenched the two films, and PET-MAD relaxed them, and then, with every mass set to 25 u, melted the middle of the stack at 5000 K, held it at 3200 K for 4.5 ps, cooled it to 1400 K in 9 ps and then to 100 K, and relaxed it. r²SCAN in our DFT code at 500 eV (PAW, Γ point, dipole correction) then relaxed it for up to 12 steps, towards 0.12 eV/Å. Atoms tagged 0 stayed where the potentials put them, and those tagged 2 moved as one body. The undoped stacks' and crystalline oxides' values were calculated beforehand in our DFT code, with the same PAW files. A threshold shift is the vacuum step of a blank, which is the same stack with a layer of HfO₂, less this stack's. The learned potential is poor for open 4f shells, so it melted Y in place of Ho, and only the DFT relaxation tells the two apart. There Ho is trivalent, with its 4f electrons held in the core, so their levels are left out of the gap.", "check_against_measurements": "This method missed its check: for six elements, differences between mean shifts were 0.32 V off, where 0.25 was allowed and predicting no change gives 0.44. That supports a large change's direction, and not its size. The other quantities are unchecked. No measured shift was compared for Ho. No measured shift was compared for Lu.", "limits": "There is no silicon channel, gate metal or fixed charge, and the layer was put at the interface by hand. The potentials have no explicit long-range electrostatics. PET-MAD's energies favour large dipoles more than r²SCAN's do, so it probably exaggerates differences between layers. The slab's free faces can set its gap. The melt's height is fixed by an assumed volume for each oxide, which the added thickness mostly repeats.", "note": "This is one small glass. Its step scatters from glass to glass by 0.6 to 1.2 V, depending on the layer, so only the mean of many is a prediction. A state's shares are as our DFT code divides it among the atoms, and another division would give other shares.", "caution": "Some of these results are doubtful; see the notes after them.", "zero_of_the_shifts": "The blank only adds HfO₂ to HfO₂, which should shift nothing, yet its vacuum step lies 0.26 ± 0.05 V from that of the stack with no layer, for an unknown cause. So the zero of these shifts is unsure by about that much, and those from the blank were mostly more negative than the measured ones. This layer's mean shift is negative from the blank and positive from the stack with no layer, so the calculation doesn't show which way it moves a threshold.", "threshold_shift_of_all_cells_V": {"mean": -0.219, "standard_error": 0.072, "cells": 128, "mean_from_the_stack_with_no_layer": 0.046}, "r2SCAN": {"vacuum_step_hafnia_less_silica_eV": -1.153, "slab_gap_eV": 3.363, "highest_filled_state_shares": {"O": 0.89, "Si": 0.0, "Hf": 0.0, "Lu": 0.08, "Ho": 0.02}, "lowest_empty_state_shares": {"O": 0.4, "Si": 0.0, "Hf": 0.6, "Lu": 0.0, "Ho": 0.0}, "threshold_shift_V": -0.688, "largest_force_left_eV_per_angstrom": 0.061, "dopants": {"Ho": {"effective_coordination_number": 5.03, "oxygen_bond_angstrom": 2.221, "share_of_its_oxygens_on_Si": 0.37, "share_of_its_oxygens_on_Hf": 0.58}, "Lu": {"effective_coordination_number": 4.21, "oxygen_bond_angstrom": 2.14, "share_of_its_oxygens_on_Si": 0.65, "share_of_its_oxygens_on_Hf": 0.18}}, "Si_O_Si_bridges": 39, "oxygens_on_one_Si": 18, "O_O_bonds": 0}, "structure_from_the_learned_potentials": {"cell_angstrom": [10.5, 10.5, 30.0], "elements": "O Si O Si O O Si Si O Si O Si O O O O Si O O O O Si Si O O O Si O O O O O Si O O O O Si O O O O Si O O Si Si Si O O O Si O O Si O O O O O O Si Si O O O O O Si Si Si Si O Hf O O Hf O O O Hf Hf O O O Hf O Hf O Hf O O Hf O O O O Hf O O O O O Hf Hf O O Hf Hf O O Hf Hf O Hf O O Hf O O O O O O O O Hf O Hf O Hf O O O O O O Hf O O O Hf Hf Hf O O O O Lu O Ho O O O O O Lu Lu O Ho Ho Lu O Ho", "tags": "00111000011111000101011110011001010101110110101111110011011000000000001111222222211212111121222212111111212122222222212111122221112212121111211111111111111111111111", "positions_angstrom": [[10.264, 2.8, 5.764], [2.263, 7.018, 7.309], [7.25, 3.967, 17.31], [10.216, 9.306, 11.878], [2.489, 4.515, 9.979], [3.798, 2.827, 8.554], [10.419, 5.594, 7.804], [8.931, 3.667, 6.273], [3.517, 6.931, 6.306], [1.042, 7.272, 17.45], [6.621, 9.012, 10.694], [3.148, 3.023, 10.024], [4.424, 3.645, 13.849], [7.289, 1.036, 10.111], [2.628, 7.058, 8.889], [5.298, 7.05, 8.13], [6.586, 6.3, 8.722], [1.469, 6.629, 11.212], [7.691, 7.498, 8.787], [9.553, 8.262, 10.748], [1.378, 5.684, 7.126], [9.21, 9.075, 17.938], [5.215, 3.168, 12.513], [9.864, 1.854, 10.116], [0.652, 10.429, 11.229], [4.754, 1.205, 6.612], [3.985, 2.627, 6.949], [5.78, 7.839, 13.069], [0.413, 8.272, 12.926], [5.816, 10.239, 8.583], [1.142, 0.468, 6.394], [6.214, 1.923, 12.735], [9.658, 3.0, 8.834], [4.077, 10.36, 12.258], [2.437, 2.69, 6.401], [1.578, 6.525, 16.124], [10.167, 6.987, 8.581], [7.393, 4.985, 11.395], [4.233, 2.982, 11.219], [8.892, 10.001, 12.517], [7.506, 3.908, 5.487], [3.039, 7.713, 13.102], [7.112, 10.083, 9.536], [3.308, 9.922, 7.704], [0.554, 0.961, 16.208], [5.055, 7.336, 6.542], [0.787, 0.842, 9.873], [9.121, 8.116, 9.177], [8.2, 3.66, 10.99], [8.78, 8.219, 19.243], [8.61, 9.664, 8.853], [1.171, 5.193, 15.208], [1.452, 8.335, 6.801], [1.031, 9.946, 8.801], [2.7, 6.115, 10.266], [2.078, 1.793, 10.174], [5.306, 8.948, 6.319], [0.052, 6.144, 18.203], [6.55, 5.661, 10.165], [5.923, 6.235, 5.677], [10.247, 4.506, 8.986], [1.723, 9.815, 7.379], [6.281, 4.722, 6.248], [6.855, 5.044, 7.737], [4.933, 3.802, 6.32], [8.547, 2.899, 7.656], [9.44, 5.187, 6.583], [0.447, 2.175, 8.249], [0.943, 2.064, 6.68], [4.836, 10.209, 7.277], [1.585, 7.121, 12.769], [9.869, 1.435, 17.136], [7.774, 2.229, 19.842], [2.247, 2.017, 16.54], [0.499, 6.468, 24.45], [0.494, 8.909, 24.511], [9.248, 2.522, 24.089], [2.244, 6.517, 22.491], [3.994, 6.466, 24.448], [2.245, 1.269, 22.507], [2.244, 7.763, 24.08], [0.67, 4.042, 19.281], [2.443, 0.725, 18.411], [9.245, 9.242, 22.698], [8.126, 6.585, 16.721], [5.747, 2.521, 24.089], [0.528, 5.242, 20.874], [5.928, 1.167, 20.351], [8.403, 1.529, 16.564], [5.501, 6.807, 20.3], [5.742, 6.521, 22.49], [2.257, 7.867, 18.368], [0.498, 5.104, 22.973], [2.245, 3.987, 22.692], [7.496, 8.91, 24.513], [0.496, 3.666, 24.508], [5.638, 8.043, 18.704], [9.245, 7.765, 24.082], [7.49, 10.449, 20.902], [3.987, 0.306, 20.715], [3.941, 3.19, 17.344], [5.557, 5.419, 18.775], [4.0, 5.443, 20.845], [9.454, 6.626, 20.259], [3.996, 10.356, 22.989], [0.529, 7.736, 20.589], [9.248, 6.517, 22.494], [7.13, 4.088, 19.309], [7.497, 10.357, 22.992], [5.747, 3.992, 22.694], [7.497, 1.224, 24.466], [2.246, 2.519, 24.089], [0.496, 10.356, 22.99], [9.249, 3.987, 22.69], [7.499, 5.104, 22.971], [0.499, 1.222, 24.466], [3.994, 8.908, 24.51], [9.272, 0.914, 20.409], [3.997, 1.222, 24.465], [1.495, 5.754, 13.693], [7.367, 5.713, 20.721], [9.628, 0.216, 18.404], [7.938, 9.295, 16.99], [5.747, 9.246, 22.702], [7.499, 3.666, 24.504], [5.746, 1.273, 22.507], [5.745, 7.764, 24.08], [10.093, 4.899, 15.375], [9.026, 4.984, 17.01], [0.519, 10.444, 20.889], [3.995, 5.103, 22.972], [2.245, 9.242, 22.698], [0.156, 2.36, 20.291], [9.246, 1.268, 22.508], [1.966, 3.863, 15.638], [7.494, 6.469, 24.444], [2.296, 5.317, 18.858], [2.224, 6.816, 20.347], [5.658, 0.469, 18.501], [3.83, 8.016, 20.529], [3.995, 3.665, 24.505], [3.931, 4.163, 19.07], [2.046, 1.175, 20.322], [6.691, 0.446, 16.778], [5.405, 3.065, 20.0], [5.58, 9.53, 15.85], [5.271, 5.891, 15.5], [3.171, 1.038, 15.292], [5.36, 3.741, 15.868], [0.017, 8.509, 17.175], [4.772, 0.356, 14.137], [6.108, 4.563, 12.358], [5.955, 1.74, 15.522], [4.059, 6.431, 11.038], [8.204, 6.123, 12.145], [10.431, 2.915, 17.678], [7.667, 8.091, 12.296], [8.125, 1.68, 11.753], [9.078, 4.681, 19.194], [4.526, 6.052, 13.476], [6.262, 7.527, 16.644], [4.535, 8.596, 11.508], [2.457, 3.065, 19.902], [3.89, 9.424, 18.759]]}, "structure_after_r2SCAN": {"cell_angstrom": [10.5, 10.5, 30.0], "elements": "O Si O Si O O Si Si O Si O Si O O O O Si O O O O Si Si O O O Si O O O O O Si O O O O Si O O O O Si O O Si Si Si O O O Si O O Si O O O O O O Si Si O O O O O Si Si Si Si O Hf O O Hf O O O Hf Hf O O O Hf O Hf O Hf O O Hf O O O O Hf O O O O O Hf Hf O O Hf Hf O O Hf Hf O Hf O O Hf O O O O O O O O Hf O Hf O Hf O O O O O O Hf O O O Hf Hf Hf O O O O Lu O Ho O O O O O Lu Lu O Ho Ho Lu O Ho", "tags": "00111000011111000101011110011001010101110110101111110011011000000000001111222222211212111121222212111111212122222222212111122221112212121111211111111111111111111111", "positions_angstrom": [[10.264, 2.8, 5.764], [2.263, 7.018, 7.309], [6.634, 4.214, 17.2], [10.144, 9.394, 11.843], [2.448, 4.541, 9.963], [3.798, 2.827, 8.554], [10.419, 5.594, 7.804], [8.931, 3.667, 6.273], [3.517, 6.931, 6.306], [0.408, 7.524, 17.332], [6.612, 9.039, 10.715], [3.12, 3.054, 10.0], [4.2, 3.783, 13.729], [7.26, 1.06, 10.141], [2.628, 7.058, 8.889], [5.298, 7.05, 8.13], [6.586, 6.3, 8.722], [1.393, 6.66, 11.174], [7.691, 7.498, 8.787], [9.512, 8.312, 10.743], [1.378, 5.684, 7.126], [8.582, 9.333, 17.806], [5.14, 3.28, 12.496], [9.823, 1.884, 10.111], [0.62, 10.479, 11.208], [4.754, 1.205, 6.612], [3.985, 2.627, 6.949], [5.699, 7.864, 13.058], [0.317, 8.375, 12.906], [5.816, 10.239, 8.583], [1.142, 0.468, 6.394], [6.077, 2.006, 12.792], [9.658, 3.0, 8.834], [3.924, 10.399, 12.158], [2.437, 2.69, 6.401], [0.994, 6.767, 16.035], [10.167, 6.987, 8.581], [7.35, 5.046, 11.428], [4.229, 3.046, 11.17], [8.828, 10.102, 12.484], [7.506, 3.908, 5.487], [2.893, 7.701, 13.088], [7.105, 10.106, 9.552], [3.308, 9.922, 7.704], [-0.074, 1.238, 16.095], [5.055, 7.336, 6.542], [0.764, 0.88, 9.85], [9.111, 8.126, 9.173], [8.146, 3.704, 11.088], [8.138, 8.487, 19.114], [8.584, 9.677, 8.845], [0.638, 5.404, 15.143], [1.452, 8.335, 6.801], [1.031, 9.946, 8.801], [2.643, 6.136, 10.262], [2.055, 1.828, 10.175], [5.306, 8.948, 6.319], [-0.607, 6.408, 18.066], [6.515, 5.66, 10.164], [5.923, 6.235, 5.677], [10.247, 4.506, 8.986], [1.723, 9.815, 7.379], [6.281, 4.722, 6.248], [6.855, 5.044, 7.737], [4.933, 3.802, 6.32], [8.547, 2.899, 7.656], [9.44, 5.187, 6.583], [0.447, 2.175, 8.249], [0.943, 2.064, 6.68], [4.836, 10.209, 7.277], [1.422, 7.171, 12.73], [9.218, 1.699, 17.004], [7.087, 2.467, 19.674], [1.674, 2.188, 16.436], [-0.206, 6.754, 24.34], [-0.211, 9.195, 24.401], [8.543, 2.808, 23.979], [1.539, 6.803, 22.381], [3.289, 6.752, 24.338], [1.54, 1.555, 22.397], [1.54, 8.049, 23.97], [-0.019, 4.291, 19.174], [1.796, 0.953, 18.311], [8.54, 9.528, 22.588], [7.48, 6.839, 16.487], [5.042, 2.807, 23.979], [-0.17, 5.508, 20.759], [5.236, 1.434, 20.238], [7.772, 1.737, 16.381], [4.819, 7.044, 20.16], [5.037, 6.807, 22.38], [1.588, 8.124, 18.287], [-0.207, 5.39, 22.863], [1.54, 4.273, 22.582], [6.791, 9.196, 24.403], [-0.209, 3.952, 24.398], [4.94, 8.255, 18.536], [8.54, 8.051, 23.972], [6.795, 10.723, 20.8], [3.292, 0.559, 20.611], [3.317, 3.372, 17.304], [4.875, 5.634, 18.662], [3.309, 5.706, 20.735], [8.772, 6.897, 20.161], [3.291, 10.642, 22.879], [-0.149, 7.99, 20.494], [8.543, 6.803, 22.384], [6.469, 4.344, 19.189], [6.792, 10.643, 22.882], [5.042, 4.278, 22.584], [6.792, 1.51, 24.356], [1.541, 2.805, 23.979], [-0.209, 10.642, 22.88], [8.544, 4.273, 22.58], [6.794, 5.39, 22.861], [-0.206, 1.508, 24.356], [3.289, 9.194, 24.4], [8.578, 1.173, 20.291], [3.292, 1.508, 24.355], [1.084, 5.862, 13.643], [6.669, 5.972, 20.618], [8.972, 0.473, 18.274], [7.306, 9.514, 16.857], [5.042, 9.532, 22.592], [6.794, 3.952, 24.394], [5.041, 1.559, 22.397], [5.04, 8.05, 23.97], [9.542, 5.154, 15.281], [8.403, 5.278, 16.873], [-0.183, 10.708, 20.778], [3.29, 5.389, 22.862], [1.54, 9.528, 22.588], [-0.537, 2.616, 20.182], [8.542, 1.554, 22.398], [1.388, 4.062, 15.619], [6.789, 6.755, 24.334], [1.617, 5.558, 18.754], [1.542, 7.069, 20.236], [4.98, 0.664, 18.418], [3.166, 8.27, 20.424], [3.29, 3.951, 24.395], [3.242, 4.396, 18.99], [1.353, 1.425, 20.209], [6.059, 0.669, 16.708], [4.74, 3.33, 19.928], [5.004, 9.805, 15.667], [4.724, 6.098, 15.457], [2.549, 1.24, 15.126], [4.785, 3.988, 15.884], [-0.614, 8.766, 17.04], [4.253, 0.663, 14.043], [6.054, 4.656, 12.399], [5.298, 1.986, 15.531], [3.999, 6.466, 11.037], [8.156, 6.213, 12.142], [9.713, 3.177, 17.583], [7.623, 8.166, 12.394], [8.036, 1.724, 11.828], [8.395, 4.983, 19.078], [4.406, 6.132, 13.343], [5.618, 7.807, 16.468], [4.494, 8.661, 11.458], [1.765, 3.311, 19.816], [3.228, 9.659, 18.706]]}, "notes_on_the_results": {"known_limit": "Where our DFT code holds a lanthanide's 4f shell in the core, it uses pslibrary's PAW files with an added f projector. That projector was set by agreement with VASP, so a repeat in VASP isn't wholly independent. "}, "run_times": ["melt and quench of 2 cells with the learned potential PET-MAD, 64 runs (164 atoms): 3,390 to 8,119 s each on 4 vCPUs (AMD EPYC).", "r²SCAN relaxation in our DFT code, 128 runs (164 atoms): 139 to 1,400 s each on 16 vCPUs (AMD EPYC, Intel Xeon).", "HSE06 single point in our DFT code, 4 runs (164 atoms): 642 to 1,086 s each on 16 vCPUs (AMD EPYC, Intel Xeon)."]}